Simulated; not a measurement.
{"material": "amorphous Ge₄₁Se₅₉", "family": "infrared chalcogenide glasses", "design": {"base": "Se", "second": "Ge", "second_percent": 41, "third": null, "third_percent": 0, "fourth": null, "fourth_percent": 0}, "nominal_atomic_percent": {"Ge": 41.0, "Se": 59.0}, "method": "One cell of this glass, which learned potentials quenched from the melt and DFT then relaxed. One cell's values scatter about the glass's. The melts were cooled under a load, which was chosen to bring six trial glasses near their measured densities. So fast a quench leaves more disorder than a real glass has, and the composition may really crystallise or unmix. VASP then calculated the cells in r²SCAN+rVV10 at one k-point, without spin. A cell counts as relaxed if no force is over 0.15 eV/Å. A learned potential proposes how the ions follow a strain or a field, and directions in which it slides are pinned. That can leave one cell's modulus a fifth too high. The moduli are Voigt's averages, an upper bound. Neighbours are counted within 0.4 Å of the sum of their covalent radii but not across four-membered rings, and their means are over the atoms. The mean bond length averages each kind of bond's median. The formation energy is from the elements' crystals and molecules, whose runs had their own cutoff and k-meshes, with no correction. The electrons' responses are plain r²SCAN's. The spectrum is of independent electrons on a finer mesh, with the empty bands raised by HSE06's shift. Tauc's line is fitted where α is 100,000 to 400,000 per cm. The index is at 1550 nm, from that spectrum alone. The index leaves out the defects' absorption, below the Tauc gap or under 0.25 eV in r²SCAN. A nearly gapless cell's index can be a fifth from the others'.", "check_against_measurements": {"summary": "Against measurements on chalcogenide films and glasses, this method's mean error, and its root-mean-square error in a change, were: density 3% low and 4% (32 cases, and 1 with no value); Young's modulus 14% low and 20% (32 cases); index 7% high and 11% (18 cases); dielectric constant κ 4% high and 24% (8 cases, and 2 with no value); Tauc gap 22% low and 29% (27 cases). Over amorphous materials of all sorts, they were 1% high and 2% for 50 bond lengths, and 1% high and 13% for 53 coordination numbers. Between like materials the Tauc gap did no better than predicting no change. There were too few cases to judge dielectric constant κ. No formation energy or thermal conductivity was compared.", "properties": {"density": {"bar": "met", "least_change_taken_as_resolved": "10%"}, "Young's modulus": {"bar": "missed, with an error in a change of 20%, against a bar of 13% and 44% for predicting no change", "least_change_taken_as_resolved": "22%"}, "refractive index": {"bar": "missed, with an error in a change of 11%, against a bar of 3.5% and 22% for predicting no change", "least_change_taken_as_resolved": "13%"}, "mean bond length": {"bar": "missed, with an error in a change of 2.7% among films, against a bar of 2% and 22% for predicting no change", "least_change_taken_as_resolved": "4%"}, "mean coordination number": {"bar": "missed, with an error in a change of 13% (15% among films), against a bar of 10% and 69% for predicting no change", "least_change_taken_as_resolved": "17%"}}, "failed": {"Tauc gap, between like materials": "an error in a change of 29%, against a bar of 9% and 24% for predicting no change"}}, "atoms_in_the_cell": {"Ge": 41, "Se": 59}, "density_g_per_cm3": 4.533, "youngs_modulus_gpa": 22.603, "mean_coordination": 2.8, "mean_bond_length_angstrom": 2.425, "formation_energy_ev_per_atom": -0.174, "static_dielectric_constant": 13.75, "refractive_index": 2.895, "tauc_gap_ev": 1.288, "bulk_modulus_gpa": 19.542, "shear_modulus_gpa": 8.645, "electronic_dielectric_constant": 7.971, "hse06_gap_between_levels_at_gamma_ev": 1.441, "failures": [], "structure_from_the_learned_potential": {"cubic_cell_side_angstrom": 14.021, "positions_angstrom": {"Ge": [[3.91, 5.024, 3.826], [4.274, 13.34, 2.252], [12.801, 3.241, 12.963], [5.84, 8.051, 4.956], [2.273, 4.497, 8.515], [2.391, 6.313, 5.449], [10.571, 8.68, 11.658], [2.754, 12.628, 4.566], [12.979, 11.061, 12.274], [11.387, 3.867, 9.747], [12.898, 7.676, 4.61], [6.795, 12.48, 7.754], [13.638, 9.025, 13.518], [9.865, 11.852, 4.691], [12.619, 13.169, 2.607], [10.034, 0.899, 0.666], [7.612, 8.512, 13.788], [8.499, 3.004, 8.126], [13.921, 11.354, 9.981], [3.516, 0.473, 12.753], [13.58, 9.222, 1.984], [8.881, 2.813, 1.88], [10.207, 10.766, 8.75], [2.8, 12.442, 7.875], [2.815, 9.418, 11.456], [7.413, 10.304, 6.459], [13.67, 13.457, 6.275], [5.267, 2.637, 9.419], [1.674, 3.705, 12.129], [4.019, 8.601, 7.958], [1.554, 11.793, 0.27], [13.08, 6.156, 7.406], [5.287, 11.484, 13.835], [7.96, 4.542, 11.626], [2.06, 3.262, 1.733], [9.537, 1.457, 5.088], [12.314, 3.084, 2.807], [8.147, 1.927, 11.297], [2.418, 1.993, 5.591], [4.167, 5.924, 11.893], [7.03, 6.146, 1.663]], "Se": [[6.56, 8.086, 7.289], [9.416, 1.255, 9.38], [3.271, 5.48, 1.62], [3.857, 11.564, 11.899], [9.254, 0.193, 12.6], [6.419, 5.829, 4.024], [11.072, 8.633, 9.352], [1.051, 0.379, 4.221], [5.544, 7.477, 0.374], [1.899, 8.257, 13.332], [0.091, 2.151, 11.306], [5.775, 4.859, 10.241], [1.269, 9.364, 9.587], [4.632, 11.101, 8.542], [1.909, 5.615, 10.637], [3.545, 8.497, 4.949], [9.372, 13.584, 6.438], [3.99, 2.586, 3.687], [9.066, 4.994, 9.33], [7.053, 3.91, 0.779], [0.647, 11.233, 2.575], [9.826, 3.47, 6.279], [11.514, 9.025, 3.213], [2.944, 2.296, 9.125], [6.313, 2.722, 7.288], [0.37, 4.78, 13.851], [7.584, 10.874, 13.821], [4.665, 8.145, 10.665], [4.144, 10.879, 1.738], [0.397, 4.164, 7.124], [12.063, 7.332, 12.952], [5.978, 0.833, 10.728], [3.933, 14.015, 6.421], [1.299, 11.405, 6.358], [11.795, 1.309, 4.306], [10.465, 4.523, 2.453], [0.267, 3.983, 3.558], [7.083, 9.84, 4.087], [10.146, 12.89, 1.818], [11.566, 5.957, 5.549], [1.461, 13.205, 9.725], [10.812, 4.146, 12.216], [7.712, 1.707, 3.624], [10.624, 10.936, 12.344], [12.36, 11.903, 4.82], [8.339, 7.873, 11.625], [8.171, 11.57, 9.638], [13.477, 13.001, 13.379], [3.924, 5.696, 7.367], [9.829, 9.947, 6.484], [3.716, 3.04, 13.033], [12.602, 6.098, 9.686], [12.119, 12.262, 8.64], [0.542, 7.269, 2.966], [5.673, 13.861, 0.048], [13.95, 8.282, 6.711], [12.492, 1.679, 0.77], [8.978, 7.457, 1.432], [2.239, 0.055, 0.961]]}}, "structure_relaxed_by_dft": {"cubic_cell_side_angstrom": 14.091, "positions_angstrom": {"Ge": [[3.993, 5.103, 4.032], [4.267, 13.456, 2.256], [12.912, 3.251, 13.08], [5.847, 7.943, 5.15], [2.217, 4.52, 8.651], [2.36, 6.315, 5.517], [10.631, 8.714, 11.659], [2.774, 12.704, 4.591], [13.036, 11.136, 12.301], [11.446, 3.875, 9.768], [12.966, 7.699, 4.596], [6.908, 12.61, 7.729], [13.691, 9.075, 13.521], [9.903, 11.972, 4.687], [12.751, 13.225, 2.69], [10.259, 0.773, 0.624], [7.605, 8.559, 13.744], [8.525, 3.078, 8.183], [13.987, 11.411, 10.026], [3.493, 0.524, 12.796], [13.596, 9.245, 1.93], [8.991, 2.672, 1.608], [10.293, 10.83, 8.773], [2.784, 12.489, 7.937], [2.843, 9.477, 11.519], [7.431, 10.379, 6.525], [13.742, 13.524, 6.32], [5.311, 2.78, 9.681], [1.733, 3.772, 12.252], [3.996, 8.683, 8.04], [1.605, 11.838, 0.224], [13.109, 6.162, 7.428], [5.287, 11.551, 13.899], [8.149, 4.443, 11.922], [2.146, 3.315, 1.849], [9.529, 1.53, 5.021], [12.359, 3.092, 2.769], [8.28, 1.918, 11.381], [2.353, 2.031, 5.739], [4.219, 6.114, 12.122], [6.712, 5.994, 1.536]], "Se": [[6.543, 8.251, 7.502], [9.429, 1.252, 9.353], [3.442, 5.484, 1.747], [3.856, 11.623, 11.95], [9.462, 0.159, 12.586], [6.378, 5.744, 4.479], [11.201, 8.701, 9.355], [1.073, 0.404, 4.267], [5.456, 7.654, 14.057], [1.909, 8.34, 13.417], [0.18, 2.178, 11.437], [5.932, 4.944, 10.567], [1.293, 9.423, 9.66], [4.68, 11.207, 8.518], [1.89, 5.648, 10.731], [3.56, 8.463, 5.016], [9.442, 13.732, 6.433], [3.952, 2.654, 3.873], [9.176, 5.022, 9.364], [7.208, 3.365, 0.274], [0.564, 11.295, 2.51], [9.661, 3.569, 6.203], [11.546, 8.988, 3.163], [2.998, 2.345, 9.291], [6.272, 2.88, 7.512], [0.395, 4.806, 13.986], [7.569, 10.954, 13.788], [4.671, 8.197, 10.661], [4.149, 10.985, 1.771], [0.353, 4.14, 7.221], [12.138, 7.366, 12.941], [6.047, 0.915, 10.92], [3.893, 0.009, 6.513], [1.291, 11.463, 6.388], [11.815, 1.366, 4.327], [10.486, 4.459, 2.237], [0.222, 4.009, 3.577], [7.058, 9.736, 4.212], [10.383, 12.801, 1.754], [11.659, 5.939, 5.511], [1.463, 13.269, 9.79], [10.938, 4.176, 12.284], [7.797, 1.677, 3.415], [10.679, 10.97, 12.366], [12.412, 11.938, 4.858], [8.395, 7.963, 11.563], [8.277, 11.723, 9.632], [13.646, 13.108, 13.307], [3.838, 5.752, 7.498], [9.875, 10.055, 6.499], [3.748, 3.055, 13.199], [12.611, 6.148, 9.71], [12.216, 12.343, 8.666], [0.595, 7.381, 2.967], [5.651, 13.937, 0.038], [13.937, 8.313, 6.745], [12.685, 1.617, 0.784], [8.773, 7.484, 1.361], [2.211, 0.067, 0.946]]}}, "run_times": ["melt and quench on a learned NEP in LAMMPS, and an anneal on PET-MAD-S 1.6, 6 runs (100 atoms): 1,104 to 1,152 s each on 4 vCPUs (AMD EPYC).", "r²SCAN+rVV10 relaxation in VASP, 6 runs (100 atoms): 402 to 2,076 s each on 16 vCPUs (AMD EPYC, Intel Xeon).", "r²SCAN response to a field in VASP, 4 runs (100 atoms): 1,313 to 1,705 s each on 16 vCPUs (AMD EPYC).", "r²SCAN+rVV10 force constants in VASP, 4 runs (100 atoms): 468 to 787 s each on 16 vCPUs (AMD EPYC).", "r²SCAN+rVV10 elastic constants in VASP, 6 runs (100 atoms): 638 to 1,880 s each on 16 vCPUs (AMD EPYC, Intel Xeon).", "HSE06 levels in VASP, 4 runs (100 atoms): 142 to 211 s each on 16 vCPUs (AMD EPYC).", "r²SCAN optical spectrum in VASP, 4 runs (100 atoms): 346 to 645 s each on 16 vCPUs (AMD EPYC, Intel Xeon)."]}